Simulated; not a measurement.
{"formula": "AgBSe2", "space_group": "C2/m", "property": "band gap", "method": {"name": "HSE06, without phonons or spin–orbit coupling, but for the values that name the coupling", "program": "dft", "known_error": "In our tests on 80 compounds of Cu or Ag, HSE06 missed the measured gap by 0.35 eV on average, and was usually too narrow."}, "notes": ["Coordinates of k are in the reciprocal axes of the conventional cell."], "caution": "The crystal's structure or ground state is in some doubt; see the notes after the results.", "structure": {"cell": {"a": 11.867, "b": 8.044, "c": 4.133, "beta": 102.74}, "sites": [["Ag", "4e", 0.25, 0.25, 0], ["B", "4i", 0.0965, 0, 0.4394], ["Se", "4h", 0, 0.1937, 0.5], ["Se", "4i", 0.2532, 0, 0.3834]], "relaxed_in": "r²SCAN+rVV10", "starting_structure": "a calculated one from the Alexandria database"}, "values": {"band_gap_eV": 1.65, "gap_type": "indirect", "valence_top_at": "zone-boundary point k = (1, 0, −0.5)", "conduction_bottom_at": "Γ", "least_direct_gap_eV": 1.9, "least_direct_gap_at": "Γ", "band_gap_with_spin_orbit_eV": 1.65}, "ground_state": {"method": "r²SCAN+rVV10", "program": "dft", "energy_above_hull_meV_per_atom": 124, "band_gap_eV": 1.06, "magnetic_order": "none"}, "notes_on_the_results": {"notes": ["Spin–orbit coupling doesn't change the gap in r²SCAN on this structure, and so is taken not to change HSE06's.", "The remaining notes are on the crystal's structure and ground state.", "The crystal's relaxation began in space group P1 with 8 atoms in the primitive cell, and ended within 0.03 Å of the higher symmetry of space group C2/m.", "Another structure of this formula, one built by analogy with a form of CuBSe₂, in space group I-42d, lies 78 meV per atom below the crystal."]}, "run_times": {"this_property": ["HSE06 single point (8 atoms, 96 k-points): 36 s on 16 vCPUs (AMD EPYC).", "r²SCAN single point (8 atoms, 54 k-points): 14 s on 4 vCPUs (AMD EPYC).", "r²SCAN single point (8 atoms, 225 k-points): 13 s on 16 vCPUs (AMD EPYC).", "r²SCAN single point with band energies (8 atoms, 54 k-points, bands at 179 k-points): 21 s on 16 vCPUs (AMD EPYC).", "r²SCAN single point with band energies (8 atoms, 54 k-points, bands at 14 k-points): 17 s on 4 vCPUs (AMD EPYC).", "r²SCAN+SOC single point with band energies (8 atoms, 54 k-points, with a search for the band edges over many further k-points): 18 s on 16 vCPUs (AMD EPYC).", "Together these used 26 vCPU-minutes.", "Of these, the runs added for a study of the band edges with spin–orbit coupling (methods run: r²SCAN, r²SCAN+SOC) used 16 vCPU-minutes.", "A calculation may also rest on runs that weren't added for it."]}}